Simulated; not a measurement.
{"formula": "WMnPt14", "space_group": "P4/mmm", "property": "electric field gradients and quadrupole couplings", "method": {"name": "r²SCAN", "program": "dft", "known_error": "In our tests on 74 crystals, none a known magnet or with a U, 83 quadrupole couplings lay typically 10% from the measured ones, but small ones can be far off, and in four salts with nearly degenerate d orbitals Fe's Mössbauer splittings were mostly 1.6 to 3 times too large."}, "notes": ["Spin–orbit coupling is left out, which can move the gradients at and beside W and Pt. In our tests it moved some heavy elements' by next to nothing, and Bi's in Bi₂Se₃ by over half.", "The gradients are those of the magnetic state, whose order, uneven filling of the orbitals or slight distortion can give a site a gradient or an asymmetry that the structure's symmetry forbids.", "The remaining notes are on the crystal's structure and ground state.", "r²SCAN can give a metal moments that are too large, or that the real one lacks, and can choose the wrong order."], "caution": "Some of these results are doubtful; see the notes after them.", "structure": {"cell": {"a": 5.547, "c": 7.902}, "sites": [["W", "1a", 0, 0, 0], ["Mn", "1c", 0.5, 0.5, 0], ["Pt", "1b", 0, 0, 0.5], ["Pt", "1d", 0.5, 0.5, 0.5], ["Pt", "2e", 0, 0.5, 0.5], ["Pt", "2f", 0, 0.5, 0], ["Pt", "8r", 0.2484, 0.2484, 0.2421]], "relaxed_in": "r²SCAN", "starting_structure": "a calculated one from the Alexandria database"}, "values": {"sites": null}, "ground_state": {"method": "r²SCAN", "program": "dft", "energy_above_hull_meV_per_atom": 22, "magnetic_order": "antiferromagnetic"}, "notes_on_the_results": {"notes": ["The gradients are for atoms at rest. Vzz is the tensor's principal value of largest size, in 10²¹ V/m², and η its asymmetry. A site's number counts its element's sites in the structure's order. None is given as a value, since a gradient at Pt didn't settle.", "The gradient at Pt1 didn't settle, since its Vzz of about +3.22 changes by 0.92 on a coarser mesh of k-points.", "The gradient at Pt2 didn't settle, since its Vzz of about −2.90 changes by 1.14 on a coarser mesh of k-points.", "The gradient at Pt3 didn't settle, since its Vzz of about +3.24 changes by 0.87 on a coarser mesh of k-points.", "At Pt4, Vzz = −6.57 along c and η = 0.67.", "At Pt5, Vzz = +3.13 along its bonds to Pt and W and η = 0.02. A coarser mesh of k-points changes it by 6%.", "By Löwdin's projections, Pt4's d orbitals hold 8.94 electrons, and dxy + dx²−y² − (dxz + dyz)/2 − dz² is +0.03, with z along the axis of Vzz; Pt5's d orbitals hold 8.95 electrons, and dxy + dx²−y² − (dxz + dyz)/2 − dz² is +0.06, with z along the axis of Vzz. These counts move charge from anions to cations, so they compare only between sites with like neighbours, and to about 0.03 electron. A positive imbalance makes Vzz more positive, but uneven p orbitals, which aren't counted, often outweigh it.", "Vzz at other sites: W −2.99, Mn −0.55.", "At another element's site that isn't called unsure, a coarser mesh of k-points may change the gradient by up to a quarter, or by 0.04 × 10²¹ V/m² where it is small."]}, "run_times": {"this_property": ["r²SCAN single point with electric field gradients, 2 runs (32 atoms, spin-polarised, 800 eV cutoff): 5.0 min (108 k-points) and 9.1 min (200 k-points) on 16 vCPUs (Intel Xeon).", "r²SCAN single point (32 atoms, 432 k-points, spin-polarised): 3.6 min on 16 vCPUs (Intel Xeon).", "Together these used 4.7 vCPU-hours."]}}